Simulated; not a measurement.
{"formula": "LiPr(CO3)2", "space_group": "C2/c", "property": "relaxed structure and formation energy", "method": {"name": "r²SCAN", "program": "our DFT code", "known_error": "On compounds of trivalent lanthanides with 4f in the core in our tests, it missed measured volumes by 1.5% and five formation enthalpies by 0.1 eV per atom on average. Its competing phases and elements may have used any of our builds. Put on one zero, their energies agreed within 0.13 meV per atom in nine of ten, but about one magnetic run in fifty ended in another state."}, "notes": ["A learned potential took the relaxation's first steps, and DFT finished it. No distortion of lower symmetry was looked for, except any that an order of spins or orbitals brings, so the crystal may be unstable against one.", "The hull is built from a list of measured and predicted phases of these elements, in the same method. Most of those were relaxed by a learned potential and then loosely by DFT, which in a few left the potential's cell as it was.", "A label such as O1 counts that element's sites, in the structure's order.", "Our list of phases has no other structure of this formula, so none was compared.", "Pr is calculated as trivalent, with its 4f electrons held in the core, so their moment and levels are left out. Its PAW file is pslibrary's, regenerated with an added f projector that was set by agreement with VASP.", "Holding 4f in the core leaves false steps in formation energy from one lanthanide to the next. In our tests against measurement, and relative to La₂O₃, the sesquioxides in plain r²SCAN are bound too weakly by 0.4 eV for each Pr, 0.25 for Nd and 0.1 for Sm, and too strongly by up to 0.1 for Tb to Er and 0.2 for Tm. Gd's and Lu's, with 4f in the valence, are 0.15 and 0.2 too weak on that scale. The steps are smaller in alloys. The energy above the hull mostly cancels these steps. A frozen 4f shell overstates the lanthanides' contraction. In our r²SCAN tests against measured cells, insulators' volumes were typically 2% too large with Pr or Nd and 1 to 2% too small with Dy to Tm, against 0.5% too large with Y, La or Lu. Pr's filled 4f level can really lie above the anions' bands, and narrow the gap greatly. Pr₂O₃'s measured optical gap is 3.9 eV (quoted by Boust et al., arXiv:2110.00400), while in our test HSE06 gave 5.3 with Pr's 4f shell frozen.", "The gap in r²SCAN is usually too narrow, unless a real 4f level lies inside it."], "values": {"formation_energy_eV_per_atom": -2.313, "energy_above_hull_meV_per_atom": 0, "band_gap_eV": 5.52, "gap_is_direct": false, "least_direct_gap_eV": 5.7, "density_g_per_cm3": 4.02, "volume_Å3_per_atom": 11.07, "magnetic_order_without_4f_moments": "none", "dimensions_of_bonding": 3, "is_polar": false, "nearest_neighbours_Å": {"C–O": 1.27, "Li–O": 1.86, "Pr–O": 2.49}, "neighbours": {"Li": "4 O (2 at 1.86 and 2 at 1.95 Å) [LiO₄, with angles of 95, 98, 112 and 138°]", "Pr": "10 O at 2.49 to 2.69 Å", "C": "3 O (1 at 1.27, 1 at 1.28 and 1 at 1.30 Å)", "O1": "1 C at 1.30 Å, 1 Li at 1.95 Å and 2 Pr at 2.63 and 2.69 Å", "O2": "1 C at 1.27 Å, 1 Li at 1.86 Å and 1 Pr at 2.49 Å", "O3": "1 C at 1.28 Å and 2 Pr at 2.49 and 2.60 Å"}, "shortest_distances_of_other_pairs_Å": {"Li–Pr": 3.44}, "lowest_mixture_of_other_formulas": [{"formula": "Pr2(CO3)3", "space_group": "I2_13", "share_of_atoms": 0.7, "formation_energy_eV_per_atom": -2.413, "structure_is_by_analogy": true}, {"formula": "Li2CO3", "space_group": "C2/c", "share_of_atoms": 0.3, "formation_energy_eV_per_atom": -2.024, "structure_is_from": "the Materials Project"}], "energy_above_that_mixture_meV_per_atom": -17}, "structure": {"cell": {"a": 10.083, "b": 7.817, "c": 6.836, "beta": 124.75}, "sites": [["Li", "4e", 0, 0.2473, 0.25], ["Pr", "4e", 0, 0.8054, 0.25], ["C", "8f", 0.2316, 0.4439, 0.6287], ["O", "8f", 0.1204, 0.0839, 0.1934], ["O", "8f", 0.122, 0.3317, 0.5596], ["O", "8f", 0.203, 0.4123, 0.022]], "relaxed_in": "r²SCAN", "before_relaxation": {"source": "a guess, made by putting other elements into another crystal's structure, and relaxing or resizing it with learned potentials", "space_group": "C2/c", "cell": {"a": 10.157, "b": 7.871, "c": 6.848, "beta": 124.69}, "sites": [["Li", "4e", 0, 0.2479, 0.25], ["Pr", "4e", 0, 0.8048, 0.25], ["C", "8f", 0.2313, 0.446, 0.6292], ["O", "8f", 0.1203, 0.0832, 0.1948], ["O", "8f", 0.1211, 0.3352, 0.5606], ["O", "8f", 0.2038, 0.4098, 0.0242]]}}, "notes_on_the_results": {"notes": ["Through its 4 O, Li shares edges with 3 Pr, and corners with 4 C. Through its 10 O, Pr shares edges with 3 Li, 4 Pr and 2 C, and corners with 6 C. Through its 3 O, C shares an edge with 1 Pr, and corners with 2 Li and 3 Pr.", "The formation energy is relative to bcc Li, double hcp Pr, graphite and O₂ molecules.", "The relaxed crystal is itself among the listed phases, one built by analogy with a form of LiLaC₂O₆.", "No moments survive from a start with parallel spins.", "The band gap is indirect, from the zone-boundary point k = (1, 0, 0) to a point near k = (0.28, 0, −0.12). The least direct gap lies at a point near k = (0.41, 0, −0.17). Here k is in the reciprocal axes of the conventional cell."]}, "run_times": {"relaxation_and_ground_state": ["The learned potential PET-OMat, first guess at the structure, which DFT may not use (20 atoms): 8 s on 4 vCPUs (Intel Xeon).", "Our DFT code, r²SCAN single point (20 atoms, 48 k-points, spin-polarised): 18 s on 4 vCPUs (Intel Xeon).", "Our DFT code, r²SCAN single point (20 atoms, 180 k-points): 3 s on 16 vCPUs (AMD EPYC).", "Our DFT code, r²SCAN relaxation (20 atoms, 48 k-points, 6 steps): 11 s on 16 vCPUs (Intel Xeon).", "Our DFT code, r²SCAN single point with band energies (20 atoms, 48 k-points, bands at 99 k-points): 11 s on 16 vCPUs (Intel Xeon).", "Our DFT code, r²SCAN single point with band energies (20 atoms, 48 k-points, bands at 16 k-points): 14 s on 4 vCPUs (Intel Xeon).", "Together these used 9.3 vCPU-minutes."]}}